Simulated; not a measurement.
{"series": "Defects between the atoms in ZnO, at a charge of +1, as scatterers of heat", "what_changes": "the guest", "about": "These values are gathered from the members' own records, and the series may have further members that aren't given here. A pair of members is compared in the methods that have both. The methods disagree on it if two put it in opposite orders, each by more than any stated margin, and it's otherwise too close to tell if one is within that margin. Signs are counted likewise. A percentage is null where the mean size is within the margin. Agreement between methods doesn't show that they're right.", "quantities": [{"quantity": "the thermal resistivity that 1e20 defects per cm³ add at 300 K, in m K/kW", "methods_and_checks": ["Each value is from VASP's force constants in that method, our T-matrix for one defect, and phono3py's Boltzmann equation, with our own sum over the three lowest branches. HSE06 and PBEsol take part of their force constants from r²SCAN, so the three aren't independent. Scattering by free carriers is left out, and for dopants that give them the measured added resistivity is typically four times r²SCAN's. For other impurities r²SCAN's is typically off by a factor of 1.6, either way. Both missed our pass mark of 1.5. Defects nearly always lower the conductivity, so the tally of signs says little here."], "members": [{"member": "H", "note": "It's rough in every method, for a reason that its own record gives.", "r²SCAN": 16.7, "HSE06": 15.0, "PBEsol": 16.9}, {"member": "Li", "r²SCAN": 7.26, "HSE06": 5.59, "PBEsol": 6.91}, {"member": "C", "note": "It's rough in every method, for a reason that its own record gives.", "r²SCAN": 13.2, "HSE06": 11.3, "PBEsol": 13.9}, {"member": "N", "note": "It's rough in r²SCAN and HSE06, for a reason that its own record gives.", "r²SCAN": 8.19, "HSE06": 7.38, "PBEsol": 7.58}, {"member": "Na", "r²SCAN": 10.2, "HSE06": 7.86, "PBEsol": 10.1}, {"member": "Cu", "r²SCAN": 18.3, "HSE06": 13.3, "PBEsol": 18.4}], "agreement": {"all methods": {"on_each_member's_sign": {"agree": 6, "disagree": 0}, "on_each_pair's_order": {"agree": 14, "disagree": 1}}, "HSE06 against r²SCAN": {"on_each_member's_sign": {"agree": 6, "disagree": 0}, "on_each_pair's_order": {"agree": 14, "disagree": 1}, "mean_difference": -2.24, "mean_absolute_difference_as_percent_of_the_mean_size": 18.2, "mean_absolute_difference_in_changes_between_members_as_percent_of_their_mean_size": 27.7}, "PBEsol against r²SCAN": {"on_each_member's_sign": {"agree": 6, "disagree": 0}, "on_each_pair's_order": {"agree": 15, "disagree": 0}, "mean_difference": -0.01, "mean_absolute_difference_as_percent_of_the_mean_size": 2.8, "mean_absolute_difference_in_changes_between_members_as_percent_of_their_mean_size": 10.0}}}, {"quantity": "the fall in the conductivity, as a mean over directions, at 300 K with 1e20 defects per cm³, in per cent", "methods_and_checks": ["Each value is from VASP's force constants in that method, our T-matrix for one defect, and phono3py's Boltzmann equation, with our own sum over the three lowest branches. HSE06 and PBEsol take part of their force constants from r²SCAN, so the three aren't independent. Scattering by free carriers is left out, and for dopants that give them the measured added resistivity is typically four times r²SCAN's. For other impurities r²SCAN's is typically off by a factor of 1.6, either way. Both missed our pass mark of 1.5. Defects nearly always lower the conductivity, so the tally of signs says little here."], "members": [{"member": "H", "note": "It's rough in every method, for a reason that its own record gives.", "r²SCAN": 43.3, "HSE06": 43.6, "PBEsol": 42.6}, {"member": "Li", "r²SCAN": 24.9, "HSE06": 22.4, "PBEsol": 23.3}, {"member": "C", "note": "It's rough in every method, for a reason that its own record gives.", "r²SCAN": 37.6, "HSE06": 36.8, "PBEsol": 38.0}, {"member": "N", "note": "It's rough in r²SCAN and HSE06, for a reason that its own record gives.", "r²SCAN": 27.2, "HSE06": 27.6, "PBEsol": 25.0}, {"member": "Na", "r²SCAN": 31.7, "HSE06": 28.8, "PBEsol": 30.8}, {"member": "Cu", "r²SCAN": 45.4, "HSE06": 40.7, "PBEsol": 44.7}], "agreement": {"margin": 1.0, "all methods": {"on_each_member's_sign": {"agree": 6, "disagree": 0}, "on_each_pair's_order": {"agree": 14, "disagree": 1}}, "HSE06 against r²SCAN": {"on_each_member's_sign": {"agree": 6, "disagree": 0}, "on_each_pair's_order": {"agree": 14, "disagree": 1}, "mean_difference": -1.7, "mean_absolute_difference_as_percent_of_the_mean_size": 5.5, "mean_absolute_difference_in_changes_between_members_as_percent_of_their_mean_size": 23.5}, "PBEsol against r²SCAN": {"on_each_member's_sign": {"agree": 6, "disagree": 0}, "on_each_pair's_order": {"agree": 15, "disagree": 0}, "mean_difference": -0.95, "mean_absolute_difference_as_percent_of_the_mean_size": 3.1, "mean_absolute_difference_in_changes_between_members_as_percent_of_their_mean_size": 10.1}}}]}